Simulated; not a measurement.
{"formula": "Al2VO5", "space_group": "Cmcm", "property": "relaxed structure and formation energy", "method": {"name": "r²SCAN+U (U = 1 eV on V)", "program": "dft", "known_error": "On oxides and halides with a U in our tests, it missed measured formation enthalpies by 0.03 eV per atom and volumes by 1% on average. Its competing phases and elements may have used any of our builds. Put on one zero, their energies agreed within 0.13 meV per atom in nine of ten, but about one magnetic run in fifty ended in another state."}, "notes": ["A learned potential took the relaxation's first steps, and DFT finished it. No distortion of lower symmetry was looked for, except any that an order of spins or orbitals brings, so the crystal may be unstable against one.", "The hull is built from a list of measured and predicted phases of these elements, in the same method. Most of those were relaxed by a learned potential and then loosely by DFT, which in a few left the potential's cell as it was.", "The energies of the metals with a U, and of O₂, F₂ and Cl₂, each have a shift that is fitted to measured formation enthalpies.", "A label such as O1 counts that element's sites, in the structure's order.", "The formation energy is relative to fcc Al, V's fitted energy and O₂'s fitted energy.", "Our list of phases has no other structure of this formula, so none was compared.", "In our tests on six oxides and oxyhalides of Ti or V with one d electron, the gap in r²SCAN with a U was 0.1 to 0.7 eV too narrow in three, but about 0.8 too wide in the three whose measured gaps are only 0.1 to 0.2 eV.", "r²SCAN+U can choose the wrong magnetic order, or give one to a crystal that really has none.", "A U can give moments to a compound with one d electron that really has none, as it does the metal SrVO₃, and VO₂, whose ions really pair."], "caution": "Some of these results are doubtful; see the notes after them.", "structure": {"cell": {"a": 3.546, "b": 9.329, "c": 9.71}, "sites": [["Al", "8f", 0, 0.1411, 0.0552], ["V", "4c", 0, 0.8209, 0.25], ["O", "4c", 0, 0.2468, 0.25], ["O", "8f", 0, 0.0451, 0.6158], ["O", "8f", 0, 0.3122, 0.569]], "relaxed_in": "r²SCAN+U (U = 1 eV on V)", "before_relaxation": {"source": "a calculated one from the Alexandria database", "space_group": "Cmcm", "cell": {"a": 3.65, "b": 9.485, "c": 9.543}, "sites": [["Al", "8f", 0, 0.1389, 0.0589], ["V", "4c", 0, 0.8107, 0.25], ["O", "4c", 0, 0.2308, 0.25], ["O", "8f", 0, 0.0459, 0.6173], ["O", "8f", 0, 0.312, 0.5697]]}}, "values": {"formation_energy_eV_per_atom": -3.007, "energy_above_hull_meV_per_atom": 41, "band_gap_eV": 0.69, "gap_is_direct": false, "least_direct_gap_eV": 0.75, "density_g_per_cm3": 3.82, "volume_Å3_per_atom": 10.04, "magnetic_order": "ferromagnetic", "kind_of_order_is_decided_in_this_method": false, "net_moment_μB_per_formula_unit": 1.0, "dimensions_of_bonding": 3, "is_polar": false, "nearest_neighbours_Å": {"V–O": 1.81, "Al–O": 1.83}, "neighbours": {"Al": "6 O at 1.83 to 2.13 Å [AlO₆ octahedron, uneven bonds, angles 80 to 102°]", "V": "6 O (2 at 1.81, 2 at 1.90 and 2 at 2.15 Å)", "O1": "2 V at 1.90 Å (137° apart) and 2 Al at 2.13 Å", "O2": "1 V at 1.81 Å and 2 Al at 1.83 and 1.89 Å", "O3": "3 Al (2 at 1.83 and 1 at 2.00 Å) and 1 V at 2.15 Å"}, "shortest_distances_of_other_pairs_Å": {"Al–Al": 2.84, "Al–V": 2.98, "V–V": 3.55}, "lowest_mixture_of_other_formulas": [{"formula": "Al2O3", "space_group": "R-3c", "share_of_atoms": 0.625, "formation_energy_eV_per_atom": -3.397, "structure_is_from": "the Materials Project"}, {"formula": "VO2", "space_group": "P2_1/c", "share_of_atoms": 0.375, "formation_energy_eV_per_atom": -2.465, "structure_is_from": "our own calculations"}], "energy_above_that_mixture_meV_per_atom": 41}, "notes_on_the_results": {"notes": ["Through its 6 O, Al shares edges with 3 Al and 3 V, and corners with 3 Al (Al–O–Al 125 to 151°) and 1 V. Through its 6 O, V shares edges with 6 Al, and corners with 2 Al and 2 V (V–O–V 137°).", "The relaxed crystal is itself among the listed phases, one from Alexandria.", "The magnetic order is undecided, since the lowest states are too close to rank with confidence.", "The gap depends on the order: in r²SCAN+U and on the same k-points, another state, with opposed spins and no net moment, has a gap that is 0.11 eV wider.", "Occupations of the d shells' natural orbitals, out of 1 for each spin, with U = 1 eV on V: V, majority 0.98, 0.33, 0.31, 0.23 × 2 and minority 0.30, 0.28, 0.20, 0.17, 0.10.", "The electrons with a U may settle in several states, and this is the lowest that a search found in this cell. The orbitals with a U have less symmetry than the starting structure, and the atoms were free to follow.", "The band gap is indirect, from a point near k = (0.18, 1, 0.05) to the zone-boundary point k = (0, 1, 0). Both edges of the gap belong to the majority spin. The least direct gap within one spin lies at the zone-boundary point k = (0, 1, 0). Here k is in the reciprocal axes of the conventional cell."]}, "run_times": {"relaxation_and_ground_state": ["The learned potential PET-OMat, first guess at the structure, which DFT may not use (16 atoms): 10 s on 4 vCPUs (AMD EPYC).", "r²SCAN+U single point, 5 runs (16 atoms): from 8 s (128 k-points, light settings) to 12 s (80 k-points, spin-polarised) on 4 vCPUs (AMD EPYC), summing to 49 s.", "r²SCAN+U single point, 14 runs (spin-polarised): from 8 s (16 atoms, 128 k-points, light settings) to 79 s (64 atoms, 80 k-points) on 16 vCPUs (AMD EPYC), summing to 4.5 min.", "r²SCAN+U search for the lowest filling of the orbitals, 2 runs (16 atoms, 24 k-points, spin-polarised, light settings): 10 to 83 s each on 4 vCPUs (AMD EPYC).", "r²SCAN+U relaxation, 5 runs (spin-polarised): from 17 s (16 atoms, 320 k-points, 2 steps) to 40 s (32 atoms, 160 k-points, 2 steps) on 16 vCPUs (AMD EPYC), summing to 2.1 min.", "r²SCAN+U single point with band energies, 2 runs (16 atoms, 320 k-points, spin-polarised): 9 s (bands at 15 k-points) and 23 s (bands at 223 k-points) on 16 vCPUs (AMD EPYC).", "Together these used 2.1 vCPU-hours."]}}